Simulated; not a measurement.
{"formula": "NaIBr", "space_group": "C2/m", "property": "relaxed structure and formation energy", "method": {"name": "r²SCAN+rVV10", "program": "dft"}, "notes": ["A learned potential took the relaxation's first steps, and DFT finished it. No distortion of lower symmetry was looked for, except any that an order of spins or orbitals brings, so the crystal may be unstable against one.", "The values with spin–orbit coupling rest on a further run, with no atom moved. All the others leave it out.", "The hull is built from a list of measured and predicted phases of these elements, in the same method. Most of those were relaxed by a learned potential and then loosely by DFT, which in a few left the potential's cell as it was.", "The formation energy is relative to bcc Na, solid I₂ and solid Br₂.", "Our list of phases has no other structure of this formula, so none was compared.", "The gap of a halide in r²SCAN+rVV10 is typically 25 to 35% too narrow, by our tests."], "structure": {"cell": {"a": 22.593, "b": 4.17, "c": 4.219, "beta": 96.37}, "sites": [["Na", "4i", 0.1773, 0, 0.2005], ["I", "4i", 0.4439, 0, 0.0959], ["Br", "4i", 0.3109, 0, 0.2974]], "relaxed_in": "r²SCAN+rVV10", "before_relaxation": {"source": "a calculated one from the Alexandria database", "space_group": "C2/m", "cell": {"a": 22.905, "b": 4.289, "c": 4.358, "beta": 95.57}, "sites": [["Na", "4i", 0.1783, 0, 0.2046], ["I", "4i", 0.4441, 0, 0.0945], ["Br", "4i", 0.3121, 0, 0.2947]]}}, "values": {"formation_energy_eV_per_atom": -1.129, "energy_above_hull_meV_per_atom": 71, "cohesive_energy_eV_per_atom": 2.48, "band_gap_eV": 1.53, "gap_is_direct": true, "least_direct_gap_eV": 1.53, "density_g_per_cm3": 3.86, "volume_Å3_per_atom": 32.92, "magnetic_order": "none", "formation_energy_with_spin_orbit_eV_per_atom": -1.125, "band_gap_with_spin_orbit_eV": 1.46, "least_direct_gap_with_spin_orbit_eV": 1.48, "dimensions_of_bonding": 3, "is_polar": false, "nearest_neighbours_Å": {"I–I": 2.74, "Na–Br": 2.96}, "neighbours": {"Na": "5 Br (2 at 2.96, 2 at 2.99 and 1 at 3.00 Å) and 2 I at 3.56 Å", "I": "1 I at 2.74 Å, 1 Br at 3.21 Å and 2 Na at 3.56 Å", "Br": "5 Na (2 at 2.96, 2 at 2.99 and 1 at 3.00 Å) and 1 I at 3.21 Å"}, "lowest_mixture_of_other_formulas": [{"formula": "NaBr", "space_group": "Fm-3m", "share_of_atoms": 0.667, "formation_energy_eV_per_atom": -1.8, "structure_is_from": "the Materials Project"}, {"formula": "I2", "share_of_atoms": 0.333}], "energy_above_that_mixture_meV_per_atom": 71}, "notes_on_the_results": {"notes": ["Through its 2 I and 5 Br, Na shares faces with 2 Na, edges with 6 Na, and corners with 4 Na.", "No moments survive from a start with parallel spins.", "The band gap is direct, at the zone-boundary point k = (0, 0, 0.5). Here k is in the reciprocal axes of the conventional cell."], "on_the_method": {"known_error": "On compounds with a large volume per atom in our tests, it missed measured formation enthalpies by 0.06 eV per atom and volumes by 1.7% on average. Its competing phases and elements may have used any of our builds. Put on one zero, their energies agreed within 0.13 meV per atom in nine of ten, but about one magnetic run in fifty ended in another state."}}, "run_times": {"relaxation_and_ground_state": ["The learned potential PET-MAD, first guess at the structure, which DFT may not use (6 atoms): 11 s on 4 vCPUs (Intel Xeon).", "r²SCAN+rVV10 single point, 2 runs (6 atoms): 4 s (30 k-points) and 6 s (49 k-points, spin-polarised) on 4 vCPUs (Intel Xeon).", "r²SCAN+rVV10 relaxation (6 atoms, 49 k-points, 8 steps): 17 s on 4 vCPUs (Intel Xeon).", "r²SCAN+rVV10 relaxation (6 atoms, 200 k-points, 2 steps): 5 s on 16 vCPUs (Intel Xeon).", "r²SCAN+rVV10 single point with band energies, 2 runs (6 atoms, 49 k-points): 5 s (bands at 28 k-points) and 8 s (bands at 99 k-points) on 4 vCPUs (Intel Xeon).", "r²SCAN+rVV10+SOC single point with band energies (6 atoms, 30 k-points, bands at 9 k-points): 4 s on 16 vCPUs (Intel Xeon).", "Together these used 5.8 vCPU-minutes."]}}